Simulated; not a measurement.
{"formula": "BaSr3Ge2", "space_group": "Pmc2_1", "property": "Seebeck coefficient against doping and temperature", "of": {"carriers": "electrons"}, "method": {"name": "Boltzmann equation at a constant relaxation time, on HSE06's bands with spin–orbit coupling, as our own script fitted them to its levels and r²SCAN's", "program": "The DFT code and BoltzTraP2 26.3.1", "known_error": "In our tests on 16 doped crystals with gaps under 1 eV in r²SCAN, it missed 66 measured coefficients by 20 μV/K in the median, and nine in ten by under 70. Our checks add no k-points between the lines that a note describes, so a value can occasionally be off by several times what they show, above all where many bands cross near an edge, as in a supercell."}, "notes": ["The undoped values hang on the gap, and the coefficient above all on the assumption that electrons and holes have the same relaxation time. At 300 K they hold only for a perfect crystal, since a real one's defects can outnumber so few carriers.", "Each mass is that of one parabolic band with as many electrons and the same conductivity or Seebeck coefficient. Those are of the electrons alone, and count the undoped crystal's own among them.", "The values without an axis are for grains of all orientations side by side.", "While one sign of carrier conducts, the coefficient depends on how the relaxation time changes with energy, and not on its length. The second set of values has scattering in proportion to the density of states, which in doped crystals missed measurements by more, nearly always falling short, and sometimes had the wrong sign.", "Doping only moves the Fermi level in the static crystal's bands, which is crude at 10²¹ per cm³. Phonon drag and polarons are left out, and whether the crystal can be so doped or so heated isn't calculated."], "caution": "Some of these results are doubtful; see the notes after them.", "structure": {"cell": {"a": 5.222, "b": 9.624, "c": 8.385}, "sites": [["Ba", "2a", 0, 0.076, 0], ["Sr", "2a", 0, 0.3323, 0.3714], ["Sr", "2b", 0.5, 0.1735, 0.6665], ["Sr", "2b", 0.5, 0.4254, 0.0426], ["Ge", "2a", 0, 0.3538, 0.7575], ["Ge", "2b", 0.5, 0.1523, 0.2777]], "relaxed_in": "r²SCAN", "starting_structure": "a calculated one from the Alexandria database"}, "values": {"net_doping_per_cm3": [1e+18, 1e+19, 1e+20, 1e+21], "seebeck_coefficient_microvolt_per_K": {"300 K": [-311, -138, -43, null], "600 K": [-402, -224, -87, null], "900 K": [-252, -280, -140, -92]}, "seebeck_coefficient_with_scattering_by_density_of_states_microvolt_per_K": {"300 K": [-254, -87, -12, null], "600 K": [-341, -157, -24, null], "900 K": [-294, -206, -49, 49]}, "seebeck_coefficient_by_axis_microvolt_per_K": {"a": {"300 K": [-310, -137, -41, null], "600 K": [-399, -222, -83, null], "900 K": [-241, -274, -131, -71]}, "b": {"300 K": [-318, -144, -53, null], "600 K": [-418, -235, -99, null], "900 K": [-325, -297, -149, -91]}, "c": {"300 K": [-308, -134, -43, null], "600 K": [-398, -219, -90, null], "900 K": [-232, -283, -157, -132]}}, "conductivity_over_relaxation_time_1e18_per_ohm_m_s": {"300 K": [0.13, 1.2, 8.0, null], "600 K": [0.11, 1.0, 7.4, null], "900 K": [0.25, 0.87, 6.4, 30]}, "conductivity_over_relaxation_time_by_axis_1e18_per_ohm_m_s": {"a": {"300 K": [0.25, 2.3, 15, null], "600 K": [0.21, 2.0, 14, null], "900 K": [0.48, 1.7, 12, 48]}, "b": {"300 K": [0.055, 0.53, 4.2, null], "600 K": [0.05, 0.48, 4.0, null], "900 K": [0.11, 0.43, 3.5, 16]}, "c": {"300 K": [0.08, 0.73, 4.5, null], "600 K": [0.066, 0.61, 4.3, null], "900 K": [0.15, 0.52, 3.9, 26]}}, "undoped_seebeck_coefficient_microvolt_per_K": {"300 K": -202, "600 K": -183, "900 K": -191}, "undoped_seebeck_coefficient_with_scattering_by_density_of_states_microvolt_per_K": {"300 K": -708, "600 K": -409, "900 K": -296}, "undoped_seebeck_coefficient_by_axis_microvolt_per_K": {"a": {"300 K": -63, "600 K": -136, "900 K": -178}, "b": {"300 K": -623, "600 K": -387, "900 K": -289}, "c": {"300 K": -524, "600 K": -220, "900 K": -162}}, "undoped_conductivity_over_relaxation_time_1e18_per_ohm_m_s": {"300 K": 3.9e-05, "600 K": 0.02, "900 K": 0.21}, "undoped_conductivity_over_relaxation_time_by_axis_1e18_per_ohm_m_s": {"a": {"300 K": 8.5e-05, "600 K": 0.04, "900 K": 0.41}, "b": {"300 K": 1.3e-05, "600 K": 0.0074, "900 K": 0.092}, "c": {"300 K": 2e-05, "600 K": 0.011, "900 K": 0.13}}, "undoped_carriers_of_each_sign_per_cm3": {"300 K": 190000000000000.0, "600 K": 1.3e+17, "900 K": 1.9e+18}, "fermi_level_above_the_conduction_band_bottom_eV": {"300 K": [-0.03, 0.06, 0.24, null], "600 K": [-0.12, 0.01, 0.22, null], "900 K": [-0.17, -0.05, 0.18, 0.5]}, "conductivity_mass_in_electron_masses": {"300 K": [0.22, 0.24, 0.35, null], "600 K": [0.26, 0.28, 0.38, null], "900 K": [0.33, 0.34, 0.44, 0.94]}, "seebeck_mass_in_electron_masses": {"300 K": [0.24, 0.25, 0.31, null], "600 K": [0.27, 0.27, 0.33, null], "900 K": [0.31, 0.32, 0.4, 1.1]}, "highest_power_factor_over_relaxation_time_1e10_W_per_m_K2_s": {"300 K": 4.3, "600 K": 15, "900 K": 25}, "doping_at_that_power_factor_per_cm3": {"300 K": 6e+20, "600 K": 8e+20, "900 K": 1e+21}, "seebeck_coefficient_at_that_power_factor_microvolt_per_K": {"300 K": -42, "600 K": -74, "900 K": -92}, "with_a_coefficient_of_at_least_100_microvolt_per_K": {"highest_power_factor_over_relaxation_time_1e10_W_per_m_K2_s": {"300 K": 2.2, "600 K": 6.1, "900 K": 21}, "doping_at_that_power_factor_per_cm3": {"300 K": 1e+19, "600 K": 4e+19, "900 K": 6e+20}, "seebeck_coefficient_at_that_power_factor_microvolt_per_K": {"300 K": -135, "600 K": -133, "900 K": -100}}, "gap_of_these_bands_eV": 0.54}, "ground_state": {"method": "r²SCAN", "program": "dft", "energy_above_hull_meV_per_atom": 4, "magnetic_order": "none"}, "notes_on_the_results": {"notes": ["The bands are r²SCAN's, corrected by a fit to HSE06's own levels at 48 k-points. Near the edges the fit misses a point that is left out of it by about 7 meV, on average.", "The bands have a gap of 0.54 eV, against a gap of 0.37 eV in r²SCAN with spin–orbit coupling. HSE06 was made self-consistent on a thin k-mesh, which can widen a narrow gap by about 0.05 eV.", "Within 0.3 eV of their bottom, the conduction bands have minima at Γ (one valley).", "The sums count the calculated bands' states within 1.2 eV of the band edges, with BoltzTraP2's limit on the Fermi function's argument (fd._FD_XMAX) set to 60. For the second set, our script finds the mean squared velocity at each energy in bins of 0.005 meV, on up to eight randomly shifted k-meshes.", "BoltzTraP2 interpolated the bands from 288 k-points that symmetry leaves distinct, and misses further points near the edges by about 2 meV. The crystal's lattice planes lie up to 9.6 Å apart, so each k-point near a band edge was put on a line of 12 across the zone, at right angles to those planes. As a check, the sums were repeated with lines of half as many, and with a Fourier series that is smoother from one line to the next, each time with other random shifts. That changes the given tables of Seebeck coefficients and conductivities by 4% or less, with a coefficient's size taken as at least 86 μV/K and at most 500.", "The undoped crystal's own electrons and holes change the coefficient by 10 μV/K or more up to 10¹⁸ per cm³ at 600 K and up to 10¹⁹ at 900 K, and the second set's often at heavier doping and lower temperature too. Those values hang on the gap, and on giving electrons and holes the same relaxation time.", "A null Seebeck coefficient at one doping is where the Fermi level would lie over 0.5 eV beyond the gap, which wasn't calculated.", "The highest power factor is sought among the dopings of 10¹⁷ to 10²¹ per cm³ that give the coefficient the carriers' own sign, and leave the Fermi level within 0.5 eV of the gap. At 300, 600 and 900 K it is still rising at one of those limits. At 300, 600 and 900 K its coefficient is under 100 μV/K in size, so the carriers' own conduction of heat would leave a poor thermoelectric.", "The remaining notes are on the crystal's structure and ground state.", "In r²SCAN, a gap as narrow as this crystal's is often half the real one, or less."]}, "run_times": {"this_property": ["r²SCAN+SOC single point with band energies, 6 runs (12 atoms, 54 k-points): from 19 s (bands at 8 k-points) to 48 s (bands at 38 k-points) on 16 vCPUs (AMD EPYC), summing to 3.3 min.", "Gaussian-process model of a hybrid's correction to the bands, 4 runs: 1 to 3 s each on 4 vCPUs (Intel Xeon), summing to 7 s.", "HSE06+SOC single point with band energies, 3 runs (12 atoms, 8 k-points, light settings): from 3.9 min (bands at 12 k-points) to 6.8 min (bands at 18 k-points) on 16 vCPUs (AMD EPYC), summing to 16 min.", "r²SCAN+SOC single point with band energies, 3 runs (12 atoms, 54 k-points, bands at 72 k-points): 3.5 to 4.3 min each on 16 vCPUs (Intel Xeon), summing to 11 min.", "BoltzTraP2, band interpolation and Boltzmann transport, 3 runs (12 atoms, 30 bands): from 29 s to 37 s (both of those: 288 irreducible k-points) on 4 vCPUs (Intel Xeon), summing to 1.7 min.", "BoltzTraP2, band interpolation and search for valleys (12 atoms, 30 bands, 78 irreducible k-points): 6 s on 4 vCPUs (Intel Xeon).", "Together these used 8.2 vCPU-hours."]}}